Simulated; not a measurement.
{"material": "amorphous Nb₂Zr₂O₉ on GaN", "family": "amorphous insulators on GaN and silicon carbide", "design": {"channel": "GaN", "host": "Zr", "guest": "Nb", "share": 0.5, "nitrogen": 0}, "what": "one periodic stack of amorphous Nb₂Zr₂O₉ and GaN(0001), with two interfaces", "formula": "Ga120Nb16Zr16H18N120O81", "method": "Quenched from the melt with the learned potential PET-MAD, and partly relaxed in r²SCAN with the channel's inner planes held. The barriers use this stack's line-up, HSE06 edges for the channel, and dielectric-dependent PBE0 edges for the vibrating glass. The channel is two mirrored halves, whose backs are capped with hydrogen and face each other across a gap.", "check_against_measurements": {"summary": "Barriers for holes were compared with 18 photoemission values from three groups, mostly of simple oxides on GaN. A change of insulator within one group's values was 0.63 eV off, against 1.03 eV for predicting no change, but among the metal oxides alone it was hardly better than predicting no change. Barriers for electrons failed the same check (1.6 eV off, no better than no change), and oxynitrides, the interface's own dipole and the other properties are unchecked.", "properties": {"barrier for holes": {"bar": "missed, with an error in a change of 0.63 eV, where 0.5 was allowed and predicting no change gives 1.03", "least_change_taken_as_resolved": "0.65 eV"}}, "failed": {"barrier for electrons": "an error in a change of 1.63 eV, against a bar of 0.50 and 1.60 for predicting no change"}}, "known_limit": "Against 12 measured cases on GaN and SiC, ten of this method's conduction edges were within about 0.8 eV, as often high as low. MgO's was about 3 eV too low, and that of an oxide of Al and Ti 1.5 eV too high. So a change in the barrier for electrons between insulators was no better than predicting none.", "caveats": ["By our own rule, a cell is partly crystallised if its cations' strongest Bragg peak is over half a perfect crystal's. Glassy ones have 0.15 to 0.4 of it, and some lie between.", "The hybrid's gaps of these glasses can miss those of real films by about 2 eV either way. Silica's is 9.9 eV against a measured 8.9 (Afanas'ev and Stesmans, 2000), and MgO's barriers on GaN are 2.3 eV for holes and 0.1 for electrons, against a measured 1.2 and 2.8 (Supardan and colleagues, 2019)."], "against_photoemission": "This very pair wasn't compared. In the check's ZrO₂ on GaN, the insulator's conduction edge over the channel's valence edge is 0.32 eV below one group's measured value, and the barrier for holes is 0.75 eV above one group's measured value. This design may miss by another amount.", "quench_ps": 13.8, "partly_crystallised": false, "strongest_bragg_peak_of_the_cations": 0.212, "barriers_ev": {"electrons": 0.784, "holes": 1.405}, "r2scan_gap_at_one_k_point_ev": 2.417, "largest_force_left_ev_angstrom": 0.561, "structure_from_learned_potential": {"lattice_angstrom": [[9.567, 5.524, 0.0], [-9.567, 5.524, 0.0], [0.0, 0.0, 46.158]], "sites_fractional": [["Ga", 0.998, 0.4999, 0.6099], ["Ga", 0.1665, 0.8369, 0.6073], ["Ga", 0.9997, 0.0046, 0.6068], ["Ga", 0.1673, 0.3351, 0.6089], ["Ga", 0.3338, 0.6694, 0.6094], ["Ga", 0.335, 0.1701, 0.6085], ["Ga", 0.5061, 0.506, 0.6082], ["Ga", 0.6707, 0.8393, 0.6084], ["Ga", 0.5027, 0.0055, 0.6057], ["Ga", 0.667, 0.337, 0.6081], ["Ga", 0.8351, 0.6698, 0.606], ["Ga", 0.8332, 0.1689, 0.6072], ["N", 0.1651, 0.6666, 0.5951], ["N", 0.3335, 0.0036, 0.5935], ["N", 0.1694, 0.1711, 0.5943], ["N", 0.3356, 0.5036, 0.5958], ["N", 0.5016, 0.8349, 0.5946], ["N", 0.5018, 0.3376, 0.5939], ["N", 0.6685, 0.6729, 0.5935], ["N", 0.8318, 0.0032, 0.593], ["N", 0.6682, 0.1719, 0.5935], ["N", 0.834, 0.502, 0.594], ["N", 0.0022, 0.8382, 0.5938], ["N", 0.0017, 0.3355, 0.5946], ["Ga", 0.1662, 0.666, 0.5523], ["Ga", 0.3331, 0.0008, 0.5515], ["Ga", 0.1675, 0.1677, 0.5519], ["Ga", 0.3337, 0.5005, 0.5525], ["Ga", 0.5004, 0.8329, 0.5519], ["Ga", 0.5004, 0.3339, 0.5518], ["Ga", 0.6665, 0.6675, 0.5515], ["Ga", 0.8326, 0.0001, 0.5513], ["Ga", 0.6672, 0.1678, 0.5514], ["Ga", 0.8336, 0.4997, 0.5518], ["Ga", 0.0006, 0.8342, 0.5514], ["Ga", 0.0005, 0.3338, 0.5521], ["N", 0.0, 0.5, 0.5377], ["N", 0.1667, 0.8333, 0.5377], ["N", 0.0, 0.0, 0.5377], ["N", 0.1667, 0.3333, 0.5377], ["N", 0.3333, 0.6667, 0.5377], ["N", 0.3333, 0.1667, 0.5377], ["N", 0.5, 0.5, 0.5377], ["N", 0.6667, 0.8333, 0.5377], ["N", 0.5, 0.0, 0.5377], ["N", 0.6667, 0.3333, 0.5377], ["N", 0.8333, 0.6667, 0.5377], ["N", 0.8333, 0.1667, 0.5377], ["Ga", 0.0, 0.5, 0.4953], ["Ga", 0.1667, 0.8333, 0.4953], ["Ga", 0.0, 0.0, 0.4953], ["Ga", 0.1667, 0.3333, 0.4953], ["Ga", 0.3333, 0.6667, 0.4953], ["Ga", 0.3333, 0.1667, 0.4953], ["Ga", 0.5, 0.5, 0.4953], ["Ga", 0.6667, 0.8333, 0.4953], ["Ga", 0.5, 0.0, 0.4953], ["Ga", 0.6667, 0.3333, 0.4953], ["Ga", 0.8333, 0.6667, 0.4953], ["Ga", 0.8333, 0.1667, 0.4953], ["N", 0.1667, 0.6667, 0.4815], ["N", 0.3333, 1.0, 0.4815], ["N", 0.1667, 0.1667, 0.4815], ["N", 0.3333, 0.5, 0.4815], ["N", 0.5, 0.8333, 0.4815], ["N", 0.5, 0.3333, 0.4815], ["N", 0.6667, 0.6667, 0.4815], ["N", 0.8333, 1.0, 0.4815], ["N", 0.6667, 0.1667, 0.4815], ["N", 0.8333, 0.5, 0.4815], ["N", 0.0, 0.8333, 0.4815], ["N", 1.0, 0.3333, 0.4815], ["Ga", 0.1667, 0.6667, 0.4391], ["Ga", 0.3333, 1.0, 0.4391], ["Ga", 0.1667, 0.1667, 0.4391], ["Ga", 0.3333, 0.5, 0.4391], ["Ga", 0.5, 0.8333, 0.4391], ["Ga", 0.5, 0.3333, 0.4391], ["Ga", 0.6667, 0.6667, 0.4391], ["Ga", 0.8333, 1.0, 0.4391], ["Ga", 0.6667, 0.1667, 0.4391], ["Ga", 0.8333, 0.5, 0.4391], ["Ga", 0.0, 0.8333, 0.4391], ["Ga", 1.0, 0.3333, 0.4391], ["N", 0.0, 0.5, 0.4252], ["N", 0.1667, 0.8333, 0.4252], ["N", 0.0, 0.0, 0.4252], ["N", 0.1667, 0.3333, 0.4252], ["N", 0.3333, 0.6667, 0.4252], ["N", 0.3333, 0.1667, 0.4252], ["N", 0.5, 0.5, 0.4252], ["N", 0.6667, 0.8333, 0.4252], ["N", 0.5, 0.0, 0.4252], ["N", 0.6667, 0.3333, 0.4252], ["N", 0.8333, 0.6667, 0.4252], ["N", 0.8333, 0.1667, 0.4252], ["Ga", 0.0, 0.5, 0.3828], ["Ga", 0.1667, 0.8333, 0.3828], ["Ga", 0.0, 0.0, 0.3828], ["Ga", 0.1667, 0.3333, 0.3828], ["Ga", 0.3333, 0.6667, 0.3828], ["Ga", 0.3333, 0.1667, 0.3828], ["Ga", 0.5, 0.5, 0.3828], ["Ga", 0.6667, 0.8333, 0.3828], ["Ga", 0.5, 0.0, 0.3828], ["Ga", 0.6667, 0.3333, 0.3828], ["Ga", 0.8333, 0.6667, 0.3828], ["Ga", 0.8333, 0.1667, 0.3828], ["N", 0.1667, 0.6667, 0.3689], ["N", 0.3333, 1.0, 0.3689], ["N", 0.1667, 0.1667, 0.3689], ["N", 0.3333, 0.5, 0.3689], ["N", 0.5, 0.8333, 0.3689], ["N", 0.5, 0.3333, 0.3689], ["N", 0.6667, 0.6667, 0.3689], ["N", 0.8333, 1.0, 0.3689], ["N", 0.6667, 0.1667, 0.3689], ["N", 0.8333, 0.5, 0.3689], ["N", 0.0, 0.8333, 0.3689], ["N", 1.0, 0.3333, 0.3689], ["H", 0.3333, 1.0, 0.3468], ["H", 0.1667, 0.1667, 0.3468], ["H", 0.3333, 0.5, 0.3468], ["H", 0.5, 0.8333, 0.3468], ["H", 0.6667, 0.6667, 0.3468], ["H", 0.6667, 0.1667, 0.3468], ["H", 0.8333, 0.5, 0.3468], ["H", 0.0, 0.8333, 0.3468], ["H", 1.0, 0.3333, 0.3468], ["Ga", 0.9979, 0.4982, 0.0001], ["Ga", 0.1655, 0.8313, 0.0011], ["Ga", 0.9977, 0.9978, 0.9998], ["Ga", 0.1658, 0.3327, 0.0003], ["Ga", 0.3338, 0.6643, 0.9997], ["Ga", 0.3324, 0.163, 0.9999], ["Ga", 0.4968, 0.4955, 0.0004], ["Ga", 0.6669, 0.8358, 0.0004], ["Ga", 0.4952, 0.9959, 0.9993], ["Ga", 0.6654, 0.3345, 0.9995], ["Ga", 0.8314, 0.6642, 0.9984], ["Ga", 0.8337, 0.168, 0.0015], ["N", 0.1664, 0.6642, 0.0133], ["N", 0.3317, 0.9982, 0.0147], ["N", 0.1656, 0.1637, 0.0131], ["N", 0.3333, 0.4993, 0.0147], ["N", 0.4987, 0.8321, 0.0141], ["N", 0.4979, 0.3297, 0.0143], ["N", 0.6648, 0.666, 0.0126], ["N", 0.8335, 0.0005, 0.0148], ["N", 0.6634, 0.1652, 0.0126], ["N", 0.8317, 0.4989, 0.0143], ["N", 0.9972, 0.831, 0.0133], ["N", 0.9993, 0.3338, 0.0144], ["Ga", 0.1669, 0.6661, 0.0559], ["Ga", 0.3336, 0.0002, 0.0564], ["Ga", 0.1667, 0.1662, 0.0558], ["Ga", 0.3336, 0.5002, 0.0563], ["Ga", 0.4998, 0.8332, 0.0561], ["Ga", 0.4999, 0.3327, 0.0562], ["Ga", 0.6667, 0.6666, 0.0555], ["Ga", 0.8335, 1.0, 0.0565], ["Ga", 0.6658, 0.1665, 0.0556], ["Ga", 0.833, 0.4999, 0.056], ["Ga", 0.9992, 0.8328, 0.0558], ["Ga", 0.0002, 0.3338, 0.0564], ["N", 0.0, 0.5, 0.0701], ["N", 0.1667, 0.8333, 0.0701], ["N", 0.0, 0.0, 0.0701], ["N", 0.1667, 0.3333, 0.0701], ["N", 0.3333, 0.6667, 0.0701], ["N", 0.3333, 0.1667, 0.0701], ["N", 0.5, 0.5, 0.0701], ["N", 0.6667, 0.8333, 0.0701], ["N", 0.5, 0.0, 0.0701], ["N", 0.6667, 0.3333, 0.0701], ["N", 0.8333, 0.6667, 0.0701], ["N", 0.8333, 0.1667, 0.0701], ["Ga", 0.0, 0.5, 0.1125], ["Ga", 0.1667, 0.8333, 0.1125], ["Ga", 0.0, 0.0, 0.1125], ["Ga", 0.1667, 0.3333, 0.1125], ["Ga", 0.3333, 0.6667, 0.1125], ["Ga", 0.3333, 0.1667, 0.1125], ["Ga", 0.5, 0.5, 0.1125], ["Ga", 0.6667, 0.8333, 0.1125], ["Ga", 0.5, 0.0, 0.1125], ["Ga", 0.6667, 0.3333, 0.1125], ["Ga", 0.8333, 0.6667, 0.1125], ["Ga", 0.8333, 0.1667, 0.1125], ["N", 0.1667, 0.6667, 0.1264], ["N", 0.3333, 1.0, 0.1264], ["N", 0.1667, 0.1667, 0.1264], ["N", 0.3333, 0.5, 0.1264], ["N", 0.5, 0.8333, 0.1264], ["N", 0.5, 0.3333, 0.1264], ["N", 0.6667, 0.6667, 0.1264], ["N", 0.8333, 1.0, 0.1264], ["N", 0.6667, 0.1667, 0.1264], ["N", 0.8333, 0.5, 0.1264], ["N", 0.0, 0.8333, 0.1264], ["N", 1.0, 0.3333, 0.1264], ["Ga", 0.1667, 0.6667, 0.1688], ["Ga", 0.3333, 1.0, 0.1688], ["Ga", 0.1667, 0.1667, 0.1688], ["Ga", 0.3333, 0.5, 0.1688], ["Ga", 0.5, 0.8333, 0.1688], ["Ga", 0.5, 0.3333, 0.1688], ["Ga", 0.6667, 0.6667, 0.1688], ["Ga", 0.8333, 1.0, 0.1688], ["Ga", 0.6667, 0.1667, 0.1688], ["Ga", 0.8333, 0.5, 0.1688], ["Ga", 0.0, 0.8333, 0.1688], ["Ga", 1.0, 0.3333, 0.1688], ["N", 0.0, 0.5, 0.1827], ["N", 0.1667, 0.8333, 0.1827], ["N", 0.0, 0.0, 0.1827], ["N", 0.1667, 0.3333, 0.1827], ["N", 0.3333, 0.6667, 0.1827], ["N", 0.3333, 0.1667, 0.1827], ["N", 0.5, 0.5, 0.1827], ["N", 0.6667, 0.8333, 0.1827], ["N", 0.5, 0.0, 0.1827], ["N", 0.6667, 0.3333, 0.1827], ["N", 0.8333, 0.6667, 0.1827], ["N", 0.8333, 0.1667, 0.1827], ["Ga", 0.0, 0.5, 0.2251], ["Ga", 0.1667, 0.8333, 0.2251], ["Ga", 0.0, 0.0, 0.2251], ["Ga", 0.1667, 0.3333, 0.2251], ["Ga", 0.3333, 0.6667, 0.2251], ["Ga", 0.3333, 0.1667, 0.2251], ["Ga", 0.5, 0.5, 0.2251], ["Ga", 0.6667, 0.8333, 0.2251], ["Ga", 0.5, 0.0, 0.2251], ["Ga", 0.6667, 0.3333, 0.2251], ["Ga", 0.8333, 0.6667, 0.2251], ["Ga", 0.8333, 0.1667, 0.2251], ["N", 0.1667, 0.6667, 0.2389], ["N", 0.3333, 1.0, 0.2389], ["N", 0.1667, 0.1667, 0.2389], ["N", 0.3333, 0.5, 0.2389], ["N", 0.5, 0.8333, 0.2389], ["N", 0.5, 0.3333, 0.2389], ["N", 0.6667, 0.6667, 0.2389], ["N", 0.8333, 1.0, 0.2389], ["N", 0.6667, 0.1667, 0.2389], ["N", 0.8333, 0.5, 0.2389], ["N", 0.0, 0.8333, 0.2389], ["N", 1.0, 0.3333, 0.2389], ["H", 0.3333, 1.0, 0.261], ["H", 0.1667, 0.1667, 0.261], ["H", 0.3333, 0.5, 0.261], ["H", 0.5, 0.8333, 0.261], ["H", 0.6667, 0.6667, 0.261], ["H", 0.6667, 0.1667, 0.261], ["H", 0.8333, 0.5, 0.261], ["H", 0.0, 0.8333, 0.261], ["H", 1.0, 0.3333, 0.261], ["O", 0.3367, 0.6972, 0.6497], ["Zr", 0.5379, 0.8732, 0.7759], ["O", 0.2254, 0.4833, 0.7149], ["Zr", 0.8185, 0.3236, 0.6725], ["O", 0.2979, 0.4136, 0.7791], ["Nb", 0.4218, 0.5617, 0.7228], ["O", 0.3544, 0.3407, 0.9126], ["O", 0.8696, 0.155, 0.8519], ["O", 0.9414, 0.1199, 0.9024], ["O", 0.1818, 0.8519, 0.9614], ["O", 0.0809, 0.1238, 0.6949], ["O", 0.5118, 0.4724, 0.7419], ["Zr", 0.7401, 0.5544, 0.8031], ["O", 0.9835, 0.4375, 0.8612], ["O", 0.4904, 0.9964, 0.6458], ["O", 0.6202, 0.2521, 0.862], ["Zr", 0.0549, 0.3029, 0.8755], ["Zr", 0.4978, 0.3414, 0.6711], ["O", 0.0443, 0.1329, 0.808], ["O", 0.6962, 0.5439, 0.6967], ["O", 0.1549, 0.9342, 0.9075], ["O", 0.1155, 0.1759, 0.7496], ["O", 0.7369, 0.8629, 0.843], ["O", 0.1897, 0.2609, 0.8571], ["O", 0.3556, 0.3742, 0.6954], ["O", 0.392, 0.9024, 0.9078], ["O", 0.5855, 0.9865, 0.8629], ["O", 0.8639, 0.4759, 0.8188], ["Nb", 0.4897, 0.0802, 0.8759], ["O", 0.3747, 0.159, 0.7538], ["O", 0.3571, 0.1954, 0.6478], ["O", 0.4989, 0.6593, 0.9135], ["O", 0.9577, 0.2685, 0.6949], ["O", 0.9148, 0.618, 0.9012], ["O", 0.472, 0.5766, 0.8565], ["Nb", 0.4359, 0.3219, 0.7744], ["O", 0.3752, 0.9156, 0.7651], ["O", 0.1121, 0.6863, 0.7906], ["O", 0.6969, 0.8483, 0.6499], ["O", 0.8586, 0.753, 0.8104], ["O", 0.6264, 0.3614, 0.7728], ["Nb", 0.8505, 0.0355, 0.9391], ["O", 0.6717, 0.1387, 0.7013], ["O", 0.8278, 0.6428, 0.9592], ["O", 0.0143, 0.9516, 0.8486], ["O", 0.9743, 0.4977, 0.9604], ["O", 0.6632, 0.3571, 0.9594], ["Zr", 0.6297, 0.6262, 0.8837], ["O", 0.8527, 0.844, 0.6949], ["Zr", 0.8172, 0.1907, 0.7335], ["Zr", 0.997, 0.8131, 0.8809], ["Zr", 0.8654, 0.0393, 0.6735], ["O", 0.1879, 0.8499, 0.6476], ["O", 0.7304, 0.9489, 0.7923], ["O", 0.8083, 0.6053, 0.7583], ["O", 0.6837, 0.9632, 0.9114], ["O", 0.5421, 0.2763, 0.71], ["O", 0.3328, 0.0453, 0.8559], ["Nb", 0.4884, 0.3312, 0.9334], ["O", 0.5473, 0.5218, 0.6479], ["O", 0.1789, 0.9732, 0.8008], ["O", 0.8111, 0.1602, 0.6475], ["O", 0.9226, 0.9221, 0.7689], ["Nb", 0.8774, 0.9297, 0.8082], ["O", 0.4441, 0.7533, 0.8092], ["O", 0.7256, 0.5582, 0.8533], ["O", 0.1686, 0.35, 0.6495], ["O", 0.0758, 0.7146, 0.8515], ["O", 0.6622, 0.3296, 0.6491], ["Nb", 0.1887, 0.8648, 0.7731], ["O", 0.1779, 0.4943, 0.8219], ["Nb", 0.7607, 0.9921, 0.8708], ["O", 0.9822, 0.0308, 0.6448], ["O", 0.469, 0.4532, 0.9611], ["Nb", 0.0577, 0.5749, 0.8267], ["Nb", 0.1633, 0.32, 0.6883], ["O", 0.6753, 0.8747, 0.9608], ["Zr", 0.3948, 0.562, 0.8185], ["O", 0.1737, 0.3508, 0.9618], ["Nb", 0.841, 0.5025, 0.9374], ["Zr", 0.993, 0.9732, 0.7294], ["Zr", 0.502, 0.8268, 0.9337], ["Nb", 0.1037, 0.2744, 0.7791], ["O", 0.9617, 0.3035, 0.7671], ["O", 0.9678, 0.9929, 0.9598], ["O", 0.8384, 0.0304, 0.723], ["Zr", 0.4905, 0.0861, 0.7276], ["O", 0.9625, 0.467, 0.6488], ["O", 0.3646, 0.2515, 0.8106], ["O", 0.8237, 0.3958, 0.7198], ["O", 0.801, 0.3527, 0.9098], ["O", 0.4636, 0.965, 0.9599], ["O", 0.1114, 0.8807, 0.7384], ["Nb", 0.7065, 0.465, 0.7324], ["Zr", 0.8021, 0.4356, 0.8715], ["O", 0.3506, 0.1502, 0.9593], ["O", 0.476, 0.7137, 0.7491], ["Zr", 0.2068, 0.1117, 0.8368], ["O", 0.6309, 0.0813, 0.756], ["O", 0.3562, 0.6623, 0.9597], ["Zr", 0.3039, 0.4792, 0.9335], ["O", 0.5479, 0.525, 0.8008], ["O", 0.8461, 0.1685, 0.961], ["O", 0.3706, 0.9146, 0.7038], ["O", 0.5356, 0.6667, 0.6942], ["O", 0.6373, 0.473, 0.9097], ["Nb", 0.3035, 0.9758, 0.9348], ["O", 0.8324, 0.685, 0.6456], ["Nb", 0.7145, 0.7009, 0.6709], ["O", 0.465, 0.1581, 0.9124], ["O", 0.1639, 0.4451, 0.904], ["O", 0.8128, 0.8105, 0.8924], ["Nb", 0.3415, 0.8563, 0.6646]]}, "structure_after_r2scan": {"lattice_angstrom": [[9.567, 5.524, 0.0], [-9.567, 5.524, 0.0], [0.0, 0.0, 46.158]], "sites_fractional": [["Ga", 0.9956, 0.4947, 0.6104], ["Ga", 0.1652, 0.8331, 0.6072], ["Ga", 0.9988, 0.0019, 0.6071], ["Ga", 0.1665, 0.3316, 0.6086], ["Ga", 0.3327, 0.6657, 0.6088], ["Ga", 0.3341, 0.1667, 0.6083], ["Ga", 0.5055, 0.5018, 0.6086], ["Ga", 0.6693, 0.8345, 0.6091], ["Ga", 0.5011, 0.0015, 0.6059], ["Ga", 0.6659, 0.3329, 0.6082], ["Ga", 0.8342, 0.6665, 0.606], ["Ga", 0.8315, 0.164, 0.6076], ["N", 0.163, 0.6623, 0.5951], ["N", 0.3325, 0.0002, 0.5935], ["N", 0.1683, 0.1677, 0.5942], ["N", 0.3354, 0.5, 0.5957], ["N", 0.5014, 0.8319, 0.5946], ["N", 0.5013, 0.3344, 0.5939], ["N", 0.6674, 0.6692, 0.5937], ["N", 0.8302, 0.9989, 0.5933], ["N", 0.6672, 0.1681, 0.5936], ["N", 0.833, 0.4987, 0.5942], ["N", 0.0011, 0.8356, 0.5939], ["N", 0.0003, 0.3313, 0.5947], ["Ga", 0.1657, 0.6654, 0.5523], ["Ga", 0.3331, 0.0005, 0.5515], ["Ga", 0.1673, 0.1672, 0.5519], ["Ga", 0.3338, 0.5, 0.5524], ["Ga", 0.5007, 0.8328, 0.552], ["Ga", 0.5004, 0.3336, 0.5519], ["Ga", 0.6663, 0.6673, 0.5517], ["Ga", 0.8323, 0.9996, 0.5515], ["Ga", 0.6671, 0.1674, 0.5515], ["Ga", 0.8335, 0.4993, 0.5519], ["Ga", 0.0004, 0.834, 0.5515], ["Ga", 0.0002, 0.3333, 0.5522], ["N", 0.0, 0.5, 0.5377], ["N", 0.1667, 0.8333, 0.5377], ["N", 0.0, 0.0, 0.5377], ["N", 0.1667, 0.3333, 0.5377], ["N", 0.3333, 0.6667, 0.5377], ["N", 0.3333, 0.1667, 0.5377], ["N", 0.5, 0.5, 0.5377], ["N", 0.6667, 0.8333, 0.5377], ["N", 0.5, 0.0, 0.5377], ["N", 0.6667, 0.3333, 0.5377], ["N", 0.8333, 0.6667, 0.5377], ["N", 0.8333, 0.1667, 0.5377], ["Ga", 0.0, 0.5, 0.4953], ["Ga", 0.1667, 0.8333, 0.4953], ["Ga", 0.0, 0.0, 0.4953], ["Ga", 0.1667, 0.3333, 0.4953], ["Ga", 0.3333, 0.6667, 0.4953], ["Ga", 0.3333, 0.1667, 0.4953], ["Ga", 0.5, 0.5, 0.4953], ["Ga", 0.6667, 0.8333, 0.4953], ["Ga", 0.5, 0.0, 0.4953], ["Ga", 0.6667, 0.3333, 0.4953], ["Ga", 0.8333, 0.6667, 0.4953], ["Ga", 0.8333, 0.1667, 0.4953], ["N", 0.1667, 0.6667, 0.4815], ["N", 0.3333, 1.0, 0.4815], ["N", 0.1667, 0.1667, 0.4815], ["N", 0.3333, 0.5, 0.4815], ["N", 0.5, 0.8333, 0.4815], ["N", 0.5, 0.3333, 0.4815], ["N", 0.6667, 0.6667, 0.4815], ["N", 0.8333, 1.0, 0.4815], ["N", 0.6667, 0.1667, 0.4815], ["N", 0.8333, 0.5, 0.4815], ["N", 0.0, 0.8333, 0.4815], ["N", 1.0, 0.3333, 0.4815], ["Ga", 0.1667, 0.6667, 0.4391], ["Ga", 0.3333, 1.0, 0.4391], ["Ga", 0.1667, 0.1667, 0.4391], ["Ga", 0.3333, 0.5, 0.4391], ["Ga", 0.5, 0.8333, 0.4391], ["Ga", 0.5, 0.3333, 0.4391], ["Ga", 0.6667, 0.6667, 0.4391], ["Ga", 0.8333, 1.0, 0.4391], ["Ga", 0.6667, 0.1667, 0.4391], ["Ga", 0.8333, 0.5, 0.4391], ["Ga", 0.0, 0.8333, 0.4391], ["Ga", 1.0, 0.3333, 0.4391], ["N", 0.0, 0.5, 0.4252], ["N", 0.1667, 0.8333, 0.4252], ["N", 0.0, 0.0, 0.4252], ["N", 0.1667, 0.3333, 0.4252], ["N", 0.3333, 0.6667, 0.4252], ["N", 0.3333, 0.1667, 0.4252], ["N", 0.5, 0.5, 0.4252], ["N", 0.6667, 0.8333, 0.4252], ["N", 0.5, 0.0, 0.4252], ["N", 0.6667, 0.3333, 0.4252], ["N", 0.8333, 0.6667, 0.4252], ["N", 0.8333, 0.1667, 0.4252], ["Ga", 0.0, 0.5, 0.3828], ["Ga", 0.1667, 0.8333, 0.3828], ["Ga", 0.0, 0.0, 0.3828], ["Ga", 0.1667, 0.3333, 0.3828], ["Ga", 0.3333, 0.6667, 0.3828], ["Ga", 0.3333, 0.1667, 0.3828], ["Ga", 0.5, 0.5, 0.3828], ["Ga", 0.6667, 0.8333, 0.3828], ["Ga", 0.5, 0.0, 0.3828], ["Ga", 0.6667, 0.3333, 0.3828], ["Ga", 0.8333, 0.6667, 0.3828], ["Ga", 0.8333, 0.1667, 0.3828], ["N", 0.1667, 0.6667, 0.3689], ["N", 0.3333, 1.0, 0.3689], ["N", 0.1667, 0.1667, 0.3689], ["N", 0.3333, 0.5, 0.3689], ["N", 0.5, 0.8333, 0.3689], ["N", 0.5, 0.3333, 0.3689], ["N", 0.6667, 0.6667, 0.3689], ["N", 0.8333, 1.0, 0.3689], ["N", 0.6667, 0.1667, 0.3689], ["N", 0.8333, 0.5, 0.3689], ["N", 0.0, 0.8333, 0.3689], ["N", 1.0, 0.3333, 0.3689], ["H", 0.3333, 1.0, 0.3468], ["H", 0.1667, 0.1667, 0.3468], ["H", 0.3333, 0.5, 0.3468], ["H", 0.5, 0.8333, 0.3468], ["H", 0.6667, 0.6667, 0.3468], ["H", 0.6667, 0.1667, 0.3468], ["H", 0.8333, 0.5, 0.3468], ["H", 0.0, 0.8333, 0.3468], ["H", 1.0, 0.3333, 0.3468], ["Ga", 0.0001, 0.4994, 0.0002], ["Ga", 0.1673, 0.8325, 0.0009], ["Ga", 0.9985, 0.9979, 0.9998], ["Ga", 0.1664, 0.3315, 0.9992], ["Ga", 0.3346, 0.663, 0.9991], ["Ga", 0.3351, 0.1644, 0.9999], ["Ga", 0.4973, 0.4947, 0.9996], ["Ga", 0.6681, 0.8348, 0.9998], ["Ga", 0.4968, 0.9953, 0.9996], ["Ga", 0.6686, 0.3351, 0.9995], ["Ga", 0.8338, 0.6652, 0.9984], ["Ga", 0.8343, 0.1666, 0.001], ["N", 0.1689, 0.6654, 0.0131], ["N", 0.3339, 0.9992, 0.0146], ["N", 0.1674, 0.164, 0.0128], ["N", 0.3336, 0.498, 0.014], ["N", 0.4996, 0.8305, 0.0138], ["N", 0.5009, 0.3309, 0.0139], ["N", 0.6658, 0.665, 0.0122], ["N", 0.8337, 0.9996, 0.0145], ["N", 0.665, 0.1654, 0.0126], ["N", 0.8336, 0.4996, 0.0142], ["N", 0.9991, 0.8316, 0.0134], ["N", 0.0007, 0.3332, 0.0138], ["Ga", 0.1673, 0.6664, 0.0559], ["Ga", 0.3337, 0.0003, 0.0564], ["Ga", 0.1669, 0.1664, 0.0557], ["Ga", 0.3335, 0.5, 0.056], ["Ga", 0.4998, 0.8328, 0.056], ["Ga", 0.5002, 0.333, 0.0561], ["Ga", 0.6666, 0.6663, 0.0554], ["Ga", 0.8334, 0.9998, 0.0564], ["Ga", 0.666, 0.1666, 0.0557], ["Ga", 0.8332, 0.5001, 0.0561], ["Ga", 0.9995, 0.8329, 0.0559], ["Ga", 0.0005, 0.3337, 0.0561], ["N", 0.0, 0.5, 0.0701], ["N", 0.1667, 0.8333, 0.0701], ["N", 0.0, 0.0, 0.0701], ["N", 0.1667, 0.3333, 0.0701], ["N", 0.3333, 0.6667, 0.0701], ["N", 0.3333, 0.1667, 0.0701], ["N", 0.5, 0.5, 0.0701], ["N", 0.6667, 0.8333, 0.0701], ["N", 0.5, 0.0, 0.0701], ["N", 0.6667, 0.3333, 0.0701], ["N", 0.8333, 0.6667, 0.0701], ["N", 0.8333, 0.1667, 0.0701], ["Ga", 0.0, 0.5, 0.1125], ["Ga", 0.1667, 0.8333, 0.1125], ["Ga", 0.0, 0.0, 0.1125], ["Ga", 0.1667, 0.3333, 0.1125], ["Ga", 0.3333, 0.6667, 0.1125], ["Ga", 0.3333, 0.1667, 0.1125], ["Ga", 0.5, 0.5, 0.1125], ["Ga", 0.6667, 0.8333, 0.1125], ["Ga", 0.5, 0.0, 0.1125], ["Ga", 0.6667, 0.3333, 0.1125], ["Ga", 0.8333, 0.6667, 0.1125], ["Ga", 0.8333, 0.1667, 0.1125], ["N", 0.1667, 0.6667, 0.1264], ["N", 0.3333, 1.0, 0.1264], ["N", 0.1667, 0.1667, 0.1264], ["N", 0.3333, 0.5, 0.1264], ["N", 0.5, 0.8333, 0.1264], ["N", 0.5, 0.3333, 0.1264], ["N", 0.6667, 0.6667, 0.1264], ["N", 0.8333, 1.0, 0.1264], ["N", 0.6667, 0.1667, 0.1264], ["N", 0.8333, 0.5, 0.1264], ["N", 0.0, 0.8333, 0.1264], ["N", 1.0, 0.3333, 0.1264], ["Ga", 0.1667, 0.6667, 0.1688], ["Ga", 0.3333, 1.0, 0.1688], ["Ga", 0.1667, 0.1667, 0.1688], ["Ga", 0.3333, 0.5, 0.1688], ["Ga", 0.5, 0.8333, 0.1688], ["Ga", 0.5, 0.3333, 0.1688], ["Ga", 0.6667, 0.6667, 0.1688], ["Ga", 0.8333, 1.0, 0.1688], ["Ga", 0.6667, 0.1667, 0.1688], ["Ga", 0.8333, 0.5, 0.1688], ["Ga", 0.0, 0.8333, 0.1688], ["Ga", 1.0, 0.3333, 0.1688], ["N", 0.0, 0.5, 0.1827], ["N", 0.1667, 0.8333, 0.1827], ["N", 0.0, 0.0, 0.1827], ["N", 0.1667, 0.3333, 0.1827], ["N", 0.3333, 0.6667, 0.1827], ["N", 0.3333, 0.1667, 0.1827], ["N", 0.5, 0.5, 0.1827], ["N", 0.6667, 0.8333, 0.1827], ["N", 0.5, 0.0, 0.1827], ["N", 0.6667, 0.3333, 0.1827], ["N", 0.8333, 0.6667, 0.1827], ["N", 0.8333, 0.1667, 0.1827], ["Ga", 0.0, 0.5, 0.2251], ["Ga", 0.1667, 0.8333, 0.2251], ["Ga", 0.0, 0.0, 0.2251], ["Ga", 0.1667, 0.3333, 0.2251], ["Ga", 0.3333, 0.6667, 0.2251], ["Ga", 0.3333, 0.1667, 0.2251], ["Ga", 0.5, 0.5, 0.2251], ["Ga", 0.6667, 0.8333, 0.2251], ["Ga", 0.5, 0.0, 0.2251], ["Ga", 0.6667, 0.3333, 0.2251], ["Ga", 0.8333, 0.6667, 0.2251], ["Ga", 0.8333, 0.1667, 0.2251], ["N", 0.1667, 0.6667, 0.2389], ["N", 0.3333, 1.0, 0.2389], ["N", 0.1667, 0.1667, 0.2389], ["N", 0.3333, 0.5, 0.2389], ["N", 0.5, 0.8333, 0.2389], ["N", 0.5, 0.3333, 0.2389], ["N", 0.6667, 0.6667, 0.2389], ["N", 0.8333, 1.0, 0.2389], ["N", 0.6667, 0.1667, 0.2389], ["N", 0.8333, 0.5, 0.2389], ["N", 0.0, 0.8333, 0.2389], ["N", 1.0, 0.3333, 0.2389], ["H", 0.3333, 1.0, 0.261], ["H", 0.1667, 0.1667, 0.261], ["H", 0.3333, 0.5, 0.261], ["H", 0.5, 0.8333, 0.261], ["H", 0.6667, 0.6667, 0.261], ["H", 0.6667, 0.1667, 0.261], ["H", 0.8333, 0.5, 0.261], ["H", 0.0, 0.8333, 0.261], ["H", 1.0, 0.3333, 0.261], ["O", 0.3348, 0.6894, 0.6491], ["Zr", 0.524, 0.8491, 0.7775], ["O", 0.2243, 0.4765, 0.7124], ["Zr", 0.8111, 0.3095, 0.673], ["O", 0.3071, 0.4125, 0.7681], ["Nb", 0.4123, 0.5402, 0.7243], ["O", 0.3992, 0.3753, 0.9076], ["O", 0.859, 0.029, 0.8478], ["O", 0.9443, 0.1358, 0.9056], ["O", 0.1876, 0.8566, 0.9614], ["O", 0.0788, 0.1104, 0.6955], ["O", 0.5189, 0.4535, 0.7393], ["Zr", 0.7314, 0.531, 0.8048], ["O", 0.9499, 0.3525, 0.8522], ["O", 0.4842, 0.9883, 0.6459], ["O", 0.6536, 0.2402, 0.8657], ["Zr", 0.056, 0.2756, 0.8754], ["Zr", 0.4949, 0.3307, 0.6717], ["O", 0.046, 0.108, 0.8086], ["O", 0.7043, 0.531, 0.6965], ["O", 0.1733, 0.9597, 0.9094], ["O", 0.1283, 0.1556, 0.7508], ["O", 0.6572, 0.7451, 0.8585], ["O", 0.1792, 0.2084, 0.8613], ["O", 0.3469, 0.352, 0.6971], ["O", 0.3924, 0.9003, 0.908], ["O", 0.5724, 0.9571, 0.8605], ["O", 0.84, 0.4219, 0.8079], ["Nb", 0.5065, 0.0731, 0.8758], ["O", 0.3761, 0.1399, 0.7516], ["O", 0.3558, 0.1895, 0.6475], ["O", 0.493, 0.6561, 0.9098], ["O", 0.9562, 0.2554, 0.695], ["O", 0.9273, 0.6348, 0.9003], ["O", 0.4148, 0.4909, 0.8519], ["Nb", 0.429, 0.3052, 0.7703], ["O", 0.3665, 0.8901, 0.7638], ["O", 0.1035, 0.6433, 0.7878], ["O", 0.6921, 0.8354, 0.6506], ["O", 0.8323, 0.7326, 0.8128], ["O", 0.6178, 0.3392, 0.7715], ["Nb", 0.8491, 0.0267, 0.9386], ["O", 0.675, 0.1175, 0.7013], ["O", 0.8377, 0.6516, 0.9588], ["O", 0.0293, 0.9121, 0.8502], ["O", 0.9829, 0.5057, 0.9605], ["O", 0.6735, 0.3624, 0.9589], ["Zr", 0.5649, 0.5532, 0.8801], ["O", 0.8503, 0.8325, 0.6951], ["Zr", 0.8189, 0.1774, 0.7347], ["Zr", 0.9912, 0.8359, 0.89], ["Zr", 0.8585, 0.0248, 0.6742], ["O", 0.1835, 0.8409, 0.6474], ["O", 0.704, 0.9069, 0.7993], ["O", 0.8091, 0.5899, 0.759], ["O", 0.6756, 0.9733, 0.9117], ["O", 0.5488, 0.259, 0.7081], ["O", 0.3642, 0.0573, 0.8525], ["Nb", 0.5072, 0.3331, 0.9335], ["O", 0.5447, 0.5115, 0.6483], ["O", 0.177, 0.9397, 0.7999], ["O", 0.8061, 0.1493, 0.6477], ["O", 0.9147, 0.9163, 0.7703], ["Nb", 0.8702, 0.9154, 0.809], ["O", 0.4154, 0.7154, 0.8083], ["O", 0.7017, 0.5089, 0.8509], ["O", 0.1686, 0.339, 0.6492], ["O", 0.0231, 0.6066, 0.8468], ["O", 0.6583, 0.3184, 0.6488], ["Nb", 0.1777, 0.8274, 0.7722], ["O", 0.1587, 0.4202, 0.8131], ["Nb", 0.7211, 0.9202, 0.8731], ["O", 0.9784, 0.024, 0.6452], ["O", 0.4712, 0.4518, 0.9601], ["Nb", 0.0249, 0.4977, 0.8179], ["Nb", 0.1577, 0.306, 0.6878], ["O", 0.6715, 0.8608, 0.9597], ["Zr", 0.3793, 0.5235, 0.8123], ["O", 0.1778, 0.344, 0.9603], ["Nb", 0.8533, 0.5136, 0.9368], ["Zr", 0.9954, 0.9649, 0.7302], ["Zr", 0.5012, 0.8216, 0.9335], ["Nb", 0.1163, 0.2566, 0.781], ["O", 0.9659, 0.2715, 0.7686], ["O", 0.9699, 0.9916, 0.9601], ["O", 0.8419, 0.019, 0.7235], ["Zr", 0.4942, 0.069, 0.727], ["O", 0.9548, 0.4528, 0.649], ["O", 0.3143, 0.2465, 0.8043], ["O", 0.8244, 0.3766, 0.7211], ["O", 0.8431, 0.3746, 0.9096], ["O", 0.4686, 0.9626, 0.9602], ["O", 0.0951, 0.8517, 0.7396], ["Nb", 0.7098, 0.4518, 0.7331], ["Zr", 0.8327, 0.4409, 0.8709], ["O", 0.3651, 0.1585, 0.9595], ["O", 0.4775, 0.6964, 0.7501], ["Zr", 0.2057, 0.0837, 0.8357], ["O", 0.6315, 0.0595, 0.7563], ["O", 0.3543, 0.6547, 0.9587], ["Zr", 0.3079, 0.4749, 0.9325], ["O", 0.541, 0.4986, 0.7977], ["O", 0.837, 0.1558, 0.9611], ["O", 0.3671, 0.9012, 0.7036], ["O", 0.5338, 0.644, 0.6962], ["O", 0.6599, 0.4697, 0.9101], ["Nb", 0.3162, 0.9828, 0.9358], ["O", 0.8294, 0.676, 0.6455], ["Nb", 0.713, 0.6872, 0.672], ["O", 0.4749, 0.1609, 0.9122], ["O", 0.1756, 0.4323, 0.8999], ["O", 0.8357, 0.8649, 0.9016], ["Nb", 0.3364, 0.8459, 0.6643]]}, "definitions": "The barrier for holes is the channel's valence edge less the insulator's, and that for electrons is the insulator's conduction edge less the channel's. By our own rule, the glass's valence edge passes over one filled level for every 20 anions, which in oxides usually puts it 0.2 to 0.7 eV under the highest, and with nitrogen can put it further. Its conduction edge passes over up to as many empty levels that are spread over fewer than ten atoms.", "run_times": ["r²SCAN and HSE06 on the channel's crystal (4 atoms): 11 s on 16 vCPUs (Intel Xeon).", "melt, quench and vibrations of the glass with PET-MAD, 6 runs (104 atoms): 1,375 to 3,407 s each on 4 vCPUs (AMD EPYC).", "r²SCAN relaxation of the glass in the DFT code, 6 runs (104 atoms): 131 to 710 s each on 16 vCPUs (AMD EPYC, Intel Xeon).", "levels of the glass in the DFT code, once with HSE06 and twice with dielectric-dependent PBE0, 6 runs (104 atoms): 234 to 483 s each on 16 vCPUs (AMD EPYC, Intel Xeon).", "melt and quench of the insulator on the channel with PET-MAD, 10 runs (281 atoms): 686 to 1,755 s each on 16 vCPUs (AMD EPYC, Intel Xeon).", "r²SCAN relaxation of the stack in the DFT code, 10 runs (371 atoms): 655 to 1,370 s each on 16 vCPUs (Intel Xeon)."]}